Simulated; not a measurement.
{"formula": "Li6V2O7", "space_group": "P-1", "property": "refractive index and optical absorption", "method": {"name": "r²SCAN+U by independent particles, moved to HSE06's gap, without excitons, local fields, phonons or spin–orbit coupling", "program": "dft", "known_error": "We have no test on magnets, and in our tests on 54 other crystals with direct gaps over 1.2 eV, it missed the refractive index measured below the gap by 3% on average."}, "notes": ["The onsets share the error of HSE06's gap. In our tests on seven magnetic oxides of Ti or V, HSE06's gap was 0.9 to 2.2 eV wider than the measured one.", "The remaining notes are on the crystal's structure and ground state.", "r²SCAN+U can choose the wrong magnetic order, or give one to a crystal that really has none.", "A U can give moments to a compound with one d electron that really has none, as it does the metal SrVO₃, and VO₂, whose ions really pair."], "caution": "Some of these results are doubtful; see the notes after them.", "structure": {"cell": {"a": 5.023, "b": 5.015, "c": 5.713, "alpha": 87.48, "beta": 71.16, "gamma": 78.93}, "sites": [["Li", "2i", 0.2503, 0.5761, 0.4334], ["Li", "2i", 0.2691, 0.1268, 0.159], ["Li", "2i", 0.2993, 0.1468, 0.6978], ["V", "2i", 0.2523, 0.6443, 0.9263], ["O", "1a", 0, 0, 0], ["O", "2i", 0.0008, 0.4952, 0.2292], ["O", "2i", 0.4699, 0.7575, 0.6444], ["O", "2i", 0.4775, 0.7241, 0.1254]], "relaxed_in": "r²SCAN+U (U = 1 eV on V)", "starting_structure": "a calculated one from the Open Quantum Materials Database"}, "values": {"refractive_index_at_long_wavelengths": 1.99, "electronic_permittivity": 3.95, "refractive_index_at_589_nm": 2.06, "refractive_index_at_589_nm_by_polarisation": {"at 43° from c": 1.96, "at 44° from a": 2.02, "at 55° from c": 2.18}, "birefringence_at_long_wavelengths": 0.191, "birefringence_at_589_nm": 0.224, "abbe_number": 17, "onset_of_direct_absorption_at_1_per_μm_eV": 3.09, "onset_above_band_gap_eV": 0.1, "onset_of_direct_absorption_at_10_per_μm_eV": 3.32, "direct_absorption_at_589_nm_per_μm": 0, "efficiency_of_an_ideal_solar_cell_0.5_μm_thick_by_direct_absorption_percent": 2.8}, "ground_state": {"method": "r²SCAN+U", "program": "dft", "energy_above_hull_meV_per_atom": 22, "magnetic_order": "antiferromagnetic"}, "notes_on_the_results": {"notes": ["Every transition is moved up by 1.61 eV, which makes the least direct gap 3.09 eV, as in HSE06. The band gap in HSE06 is 2.99 eV, and without phonons nothing is absorbed between the two.", "The transition across r²SCAN+U's least direct gap is weak: its Kane energy 2|p|²/m is 0.03 eV, as a mean over polarisations. No transition at that point up to 3.0 eV higher has a mean Kane energy of 1 eV.", "The polarisations' onsets lie close together: their spread, from where one reaches 1 per μm to where all do, is 0.07 eV.", "Up to 10 eV, the mean ε₂, smoothed by 0.1 eV, has peaks of 1.2 at 3.3 eV, 0.19 at 4.2 eV, 3.8 at 5.9 eV and 5.2 at 8.1 eV.", "Sunlight (AM1.5G) offers 1.9 mA/cm² above the band gap of 2.99 eV, of which a film 500 nm thick on a mirror, with no reflection at its front, absorbs 1.1 by direct transitions. With only the radiative loss of a perfect absorber with that gap, a film's efficiency would be 2.8%. That is as uncertain as the absorption near the edge.", "The shift exceeds the gap that it corrects, so the strength of the absorption near the edge is uncertain. Where that absorption is strong, the index is uncertain too, even at long wavelengths. In a magnet one shift for all transitions is crude, and those within an ion's own shell, which colour many such crystals, are missing."]}, "run_times": {"this_property": ["HSE06 single point with band energies (30 atoms, 24 k-points, bands at 6 k-points, spin-polarised): 38 s on 16 vCPUs (AMD EPYC).", "r²SCAN+U single point with independent-particle optics (30 atoms, 168 k-points, 84-point k-mesh for the optics, 175 bands, k·p interpolation between the k-points, spin-polarised): 2.1 min on 16 vCPUs (Intel Xeon).", "r²SCAN+U single point with independent-particle optics (30 atoms, 168 k-points, 1 k-point for the optics, 56 empty bands, spin-polarised): 2.0 min on 16 vCPUs (Intel Xeon).", "Together these used 76 vCPU-minutes."]}}